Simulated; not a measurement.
{"step": "cyclo[CH2CH2CH2CH2CHCH]* → cyclo[CH2CH2CH2CHCHCH]* + H*", "face": "W(110)", "about": "Part of a network of reactions for the thermal atomic layer deposition of W on itself. The slab was cut from the crystal at rev-vdW-DF2's lattice (a = 3.172 Å), and is 6.7 Å thick, with its lowest 50% of atoms held. In rev-vdW-DF2's tests of this slab with Cl, CO and an adatom, a finer k-mesh than the energies' moved an energy of adsorption by up to 0.04 eV (2.1%), a wider cell (where the site was the same) by 0.010 eV (0.5%), and more held layers by 0.02 eV (0.8%), where the percentages are of those energies' mean size.", "method": "Plane-wave PAW DFT in our DFT code. rev-vdW-DF2 made the structures and vibrations, from starts that learned potentials proposed, and r²SCAN+rVV10, optB88-vdW and RPBE are single points on those structures. optB88-vdW is close kin to rev-vdW-DF2, so their agreement shows little, and RPBE has no dispersion, so it binds large fragments too weakly. A star marks what is adsorbed. Each fragment is alone in its cell on a clean face, where a film that grows is crowded and rough. Energies are electronic, with no zero-point energy unless they say so. The slab is W64, with its lowest 32 atoms held, in a cell of 1.14 nm² by 25 Å, with a dipole correction. Its k-mesh is 3×3 for structures and 3×3 for energies, which are extrapolated from a Gaussian smearing of 0.2 eV. Each energy had a search for lower electronic states. rev-vdW-DF2's also tested for a magnet, and the other methods have spin only where it found one. Wavenumbers are with the slab held still, so by the reduced mass the stretch of a bond to one of its atoms is too low, by up to about half where that atom is much the lighter. Reactants and products are each at their lowest found, and apart, from runs that aren't among those timed here. Free molecules and solids were relaxed in rev-vdW-DF2 too, in cells and meshes of their own, and each method has one cutoff for them and the slab. Atoms count as bonded within 1.22 times the sum of their covalent radii plus 0.1 Å, and hollows of different stacking aren't told apart.", "search": "The learned potential PET-MAD began 18 scans and 40 guesses with the bonds half made, and refined the lowest, which it also tried at 24 other places. Another learned potential climbed from 32 copies of the lowest tops. DFT tried 3 of the lowest paths, and a lower one may exist. Moves between sites and conformers are taken to be faster than the step. One calculator jumped between all these structures, which is the likely cause of any warning on its trajectory's energy.", "known_errors": ["Against 15 barriers of small molecules on Ru, Rh, Ir and NiAl, derived from measurements (three are those of functionals that match molecular beams, one of them RPBE), the mean absolute error was 0.41 eV (46% of the mean size) in rev-vdW-DF2, 0.50 (55%) in r²SCAN+rVV10, 0.35 (39%) in optB88-vdW and 0.16 (18%) in RPBE. On average rev-vdW-DF2 put the 7 from the gas 0.56 eV (77%) too low, the 5 splittings on the surface 0.29 eV (31%) too low and the 3 recombinations 0.28 eV (22%) too high. In rev-vdW-DF2, 29 differences between them of over 0.2 eV (0.87 on average) were 58% off, and 86% had the right sign. So rev-vdW-DF2 missed our pass mark (0.2 eV and 25%, with differences under 50% off and 85% right in sign). RPBE met it. Trends between faces are barely tested. No measured case had a halogen, a precursor or a large ligand, or was on Mo or a silicide.", "A random 162 steps were searched again on PET-MAD alone, about three times as hard and from another seed. In rev-vdW-DF2 its top was over 0.1 eV lower (about 14% of a typical barrier) in 24, and that much higher in 11. Only 10 of the lower ones were converged saddles that lead to the products, and those were at most 0.5 eV lower.", "As a test of the program alone, VASP made r²SCAN+rVV10 single points on the same structures for 1099 steps of smaller fragments without spin. Its barriers differed from our DFT code's by a mean 0.004 eV (0.6% of their mean size), and by at most 0.03."], "outcome": "The top is a saddle that was converged on DFT's forces, with a negative curvature along its mode. DFT relaxations from its two sides gave the structures before and after it. Those could stop at 0.05 eV/Å, so either may be a shelf and no true minimum.", "top_above_the_reactants_eV": {"rev-vdW-DF2": 0.22, "r²SCAN+rVV10": 0.26, "optB88-vdW": 0.25, "RPBE": 0.33, "range": "0.11 eV, 42% of their mean size (0.04 eV without RPBE)"}, "top_above_the_free_molecule_eV": {"rev-vdW-DF2": -1.63, "r²SCAN+rVV10": -1.98, "optB88-vdW": -1.43, "RPBE": -0.14, "range": "1.84 eV, 142% of their mean size (0.55 eV without RPBE)", "signs": "agree"}, "reaction_energy_eV": {"rev-vdW-DF2": -0.49, "r²SCAN+rVV10": -0.61, "optB88-vdW": -0.42, "RPBE": -0.29, "range": "0.32 eV, 71% of their mean size (0.19 eV without RPBE)", "signs": "agree"}, "rates": {"about": "By transition-state theory, at kT/h over the highest in free energy of the top and the two sides, with no tunnelling, diffusion or count of equivalent paths. Where two fragments meet, a constant is per site, and is to be multiplied by both coverages. The adsorbate's atoms vibrate harmonically on a rigid slab, with imaginary modes and those under 50 cm⁻¹ raised to that, which understates the entropy of what is loosely bound.", "°C": [200, 300, 400], "forward": {"rev-vdW-DF2_zero_point_change_to_the_top_eV": -0.14, "rev-vdW-DF2_prefactor_over_the_top_at_300_°C_per_s": "4.5e+12", "log10_rate_constant_per_s": {"rev-vdW-DF2": [11.7, 11.9, 12.1], "r²SCAN+rVV10": [11.2, 11.5, 11.8], "optB88-vdW": [11.4, 11.6, 11.8], "RPBE": [10.5, 11.0, 11.3], "range": [1.2, 0.9, 0.8], "range_without_RPBE": [0.5, 0.4, 0.3]}}, "backward": {"rev-vdW-DF2_zero_point_change_to_the_top_eV": 0.02, "rev-vdW-DF2_prefactor_over_the_top_at_300_°C_per_s": "8.4e+12", "log10_rate_constant_per_s": {"rev-vdW-DF2": [5.1, 6.5, 7.5], "r²SCAN+rVV10": [3.4, 5.1, 6.3], "optB88-vdW": [5.5, 6.9, 7.8], "RPBE": [6.1, 7.3, 8.2], "range": [2.7, 2.2, 1.9], "range_without_RPBE": [2.1, 1.8, 1.5]}}, "from_the_gas": {"about": "Of an ideal gas that is trapped at every collision, and then either leaves or takes this step, on 15 sites a nm².", "collisions_per_site_and_s_at_10_Pa": [8900.0, 8100.0, 7500.0], "log10_chance_per_collision": {"rev-vdW-DF2": [0.0, 0.0, 0.0], "r²SCAN+rVV10": [0.0, 0.0, 0.0], "optB88-vdW": [0.0, 0.0, 0.0], "RPBE": [-1.9, -2.4, -2.7], "range": [1.9, 2.4, 2.7], "range_without_RPBE": [0.0, 0.0, 0.0]}}}, "in_rev-vdW-DF2": {"apart": {"cyclo[CH2CH2CH2CH2CHCH]*": "C to 2 W; H to 1 W (×3); C to 3 W; C to 1 W", "cyclo[CH2CH2CH2CHCHCH]*": "C to 2 W (×3)", "H*": "H to 3 W"}, "along_the_path": {"before": {"eV_against_the_top_on_the_structures_mesh": -0.22, "parting_C14–H16_Å": 1.16, "bonded": "C to 3 W; H to 1 W (×3); C to 2 W; C to 1 W"}, "top": {"eV_against_the_top_on_the_structures_mesh": 0.0, "parting_C14–H16_Å": 1.55, "bonded": "C to 3 W; H to 1 W (×3); C to 2 W; C to 1 W"}, "after": {"eV_against_the_top_on_the_structures_mesh": -0.38, "parting_C14–H16_Å": 2.28, "bonded": "C to 2 W (×2); H to 1 W (×2); C to 1 W; H to 2 W"}}, "at_the_top": {"bonds_to_the_slab_Å": {"C1–W(s)": [2.34, 2.37, 2.66], "H2–W(s)": [2.02], "C3–W(s)": [2.2, 2.59], "H4–W(s)": [2.11], "C14–W(s)": [2.39], "H16–W(s)": [1.81]}, "own_bonds_Å": {"C1–H2": 1.17, "C1–C3": 1.51, "C3–H4": 1.15, "C3–C5": 1.54, "C5–C8": 1.53, "C8–C11": 1.53, "C1–C14": 1.47, "C11–C14": 1.53}, "bader_charge_e": -0.94, "bader_charges_e": {"C1": -0.38, "C3": -0.33, "C5": 0.05, "C8": 0.04, "C11": 0.05, "C14": -0.12}, "work_function_eV": {"clean": 5.02, "with_it": 4.15}, "d_band_centre_of_the_bonded_atoms_when_clean_eV": 0.0, "largest_move_of_a_slab_atom_Å": 0.13, "wavenumbers_cm-1": "941i 91 96 148 175 245 296 314 391 437 462 513 597 666 766 830 839 857 926 959 1001 1014 1021 1071 1085 1126 1154 1185 1208 1241 1257 1292 1313 1327 1335 1405 1416 1426 1779 2201 2388 2824 2883 2909 2950 2955 2966 3010", "structure_Å": "C1 0.00 0.00 1.80; H2 -0.91 -0.72 1.97; C3 -0.40 1.45 1.94; H4 -1.54 1.48 2.06; C5 0.16 2.17 3.18; H6 0.05 3.26 3.06; H7 -0.42 1.88 4.08; C8 1.63 1.81 3.41; H9 2.01 2.33 4.31; H10 2.24 2.18 2.56; C11 1.83 0.30 3.58; H12 2.90 0.06 3.68; H13 1.35 -0.01 4.53; C14 1.18 -0.55 2.48; H15 1.06 -1.60 2.78; H16 2.48 -0.72 1.65; W(s) -1.25 -0.78 -0.02; W(s) 1.51 -0.71 0.12; W(s) 0.59 1.88 0.02; W(s) -2.14 1.90 0.08"}}, "notes": ["No barrier was sought between the gas and its adsorbed state."], "run_times": ["a search for a fragment's poses with the learned potential PET-MAD (80 atoms): 386 s on 16 vCPUs (AMD EPYC).", "a search for a step's saddles with the learned potential PET-MAD (80 atoms): 356 s on 16 vCPUs (AMD EPYC).", "rev-vdW-DF2 search for a saddle and its ends in our DFT code, with the learned potential PET-MAD choosing the steps (80 atoms): 857 s on 16 vCPUs (AMD EPYC).", "rev-vdW-DF2 relaxation of a slab in our DFT code (64 atoms): 78 s on 16 vCPUs (Intel Xeon).", "rev-vdW-DF2 single point on a slab in our DFT code, with a search for lower electronic states, 3 runs (64 to 80 atoms): 122 to 322 s each on 16 vCPUs (AMD EPYC, Intel Xeon).", "r²SCAN+rVV10 single point on a slab in our DFT code, with a search for lower electronic states, 2 runs (64 to 80 atoms): 148 to 151 s each on 16 vCPUs (AMD EPYC).", "optB88-vdW single point on a slab in our DFT code, with a search for lower electronic states, 2 runs (64 to 80 atoms): 45 to 50 s each on 16 vCPUs (AMD EPYC).", "RPBE single point on a slab in our DFT code, with a search for lower electronic states, 2 runs (64 to 80 atoms): 29 to 71 s each on 16 vCPUs (AMD EPYC, Intel Xeon).", "searches for saddles and their ends with a learned potential, and not DFT (80 atoms): 17 s on one shared H100.", "rev-vdW-DF2 force constants of an adsorbate by finite differences in our DFT code, 3 runs (80 atoms): 1,256 to 2,944 s each on 16 vCPUs (AMD EPYC, Intel Xeon)."]}